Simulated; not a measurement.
{"formula": "Gd2CCl", "space_group": "R-3m", "property": "plasma frequency and Fermi velocity", "method": {"name": "r²SCAN", "program": "The DFT code and BoltzTraP2 26.3.1", "known_error": "In our tests on 28 metals, its plasma frequencies missed the measured ones by 13% in the median and were mostly too high, most of all in the magnets Fe and FeSn, at 1.7 and 2.6 times the measured."}, "notes": ["BoltzTraP2 interpolated the bands from 290 irreducible k-points. The sums over the Fermi surface are at 300 K, without spin–orbit coupling. The plasma frequency is Drude's, unscreened. All electrons are taken to have one mean free path λ, which isn't calculated. Correlations that make electrons heavier are left out.", "These are the figures of the magnetic order that is given, and can change much with that order.", "The remaining notes are on the crystal's structure and ground state.", "r²SCAN can choose the wrong magnetic order in a metal."], "caution": "The crystal's structure or ground state is in some doubt; see the notes after the results.", "structure": {"cell": {"a": 3.698, "c": 20.541}, "sites": [["Gd", "6c", 0, 0, 0.2705], ["C", "3a", 0, 0, 0], ["Cl", "3b", 0, 0, 0.5]], "relaxed_in": "r²SCAN", "starting_structure": "a calculated one from the Materials Project"}, "values": {"plasma_frequency_eV": 3.06, "rms_fermi_velocity_1e5_m_per_s": 5.51, "resistivity_times_mean_free_path_1e-16_ohm_m2": 30.0, "lowest_plasma_frequency_eV": 1.99, "highest_plasma_frequency_eV": 3.47, "resistivity_times_mean_free_path_along_best_axis_1e-16_ohm_m2": 24.2, "resistivity_times_mean_free_path_along_worst_axis_1e-16_ohm_m2": 57.1, "spin_polarisation_of_current_percent": 15}, "ground_state": {"method": "r²SCAN", "program": "dft", "energy_above_hull_meV_per_atom": 0, "magnetic_order": "ferromagnetic", "kind_of_order_is_decided_in_this_method": false}, "notes_on_the_results": {"notes": ["The plasma frequency is 3.47 eV in the ab plane and 1.99 along c, with a root mean square of 3.06.", "The resistivity times λ is 24.2 × 10⁻¹⁶ Ω m² in the ab plane and 57.1 along c, with a harmonic mean of 30.0.", "The mean plasma frequency is 2.32 eV for the majority spin and 2.00 eV for the minority spin, which add in squares. In these sums the two spins have 0.10 and 0.14 states per eV and atom, with root-mean-square velocities of 6.41 and 4.74 × 10⁵ m/s. With one relaxation time, the current's spin polarisation is 15%, in favour of the majority spin.", "The remaining notes are on the crystal's structure and ground state.", "The magnetic order is undecided, since the lowest states are too close to rank with confidence."]}, "run_times": {"this_property": ["r²SCAN single point with band energies, 3 runs (4 atoms, 3,136 k-points, spin-polarised): from 11 s (bands at 132 k-points) to 16 s (bands at 290 k-points) on 16 vCPUs (AMD EPYC), summing to 42 s.", "BoltzTraP2, band interpolation and Boltzmann transport, 2 runs (4 atoms, 3 bands): 5 s (132 irreducible k-points) and 7 s (290 irreducible k-points) on 4 vCPUs (AMD EPYC).", "Together these used 12 vCPU-minutes."]}}